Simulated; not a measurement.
{"formula": "Sc5InGa3", "space_group": "P6_3/mcm", "property": "Bader charges", "method": {"name": "r²SCAN, with Bader's analysis of the density", "program": "our DFT code", "known_error": "In our tests on over 100 crystals, our DFT code's and VASP's mean charges of an element differed by 0.01 e in the median, and by about 0.3 e at most, in perchlorates, where our DFT code's match a calculation with all the electrons."}, "notes": ["Sites are numbered by element in the order of the structure's list, and are given only where an element's atoms differ by 0.05 e or more.", "A Bader charge is not an oxidation state: in a salt it's usually smaller, and in an alloy it also counts how the atoms share the space.", "Our own script averages the atoms' charges, and gives any maximum of the density on a bond between two like atoms of a non-metal or metalloid to those atoms.", "Electrons between the atoms, as in an electride, count as an atom's unless the density has a maximum there."], "caution": "The crystal's structure or ground state is in some doubt; see the notes after the results.", "structure": {"cell": {"a": 8.37, "c": 6.059}, "sites": [["Sc", "4d", "1/3", "2/3", 0], ["Sc", "6g", 0.3015, 0, 0.25], ["In", "2b", 0, 0, 0], ["Ga", "6g", 0.6318, 0, 0.25]], "relaxed_in": "r²SCAN", "starting_structure": "a calculated one from the Alexandria database"}, "values": {"mean_charges_e": {"Sc": 1.34, "In": -0.76, "Ga": -1.99}, "charges_of_unlike_sites_e": {"Sc1": 1.31, "Sc2": 1.37}, "mean_basin_volumes_Å3": {"Sc": 13.1, "In": 25.8, "Ga": 30.9}}, "ground_state": {"method": "r²SCAN", "program": "our DFT code", "energy_above_hull_meV_per_atom": 74, "magnetic_order": "ferromagnetic", "kind_of_order_is_decided_in_this_method": false}, "notes_on_the_results": {"notes": ["The remaining notes are on the crystal's structure and ground state.", "The magnetic order is undecided, since the lowest states are too close to rank with confidence. DFT often gives a metal weak moments that the real one lacks, so this one's may not be real."]}, "run_times": {"this_property": ["Our DFT code, r²SCAN single point with Bader charges (18 atoms, 288 k-points, spin-polarised): 48 s on 16 vCPUs (AMD EPYC)."]}}